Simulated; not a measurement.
{"material": "amorphous Zr₉₀La₁₀ oxynitride with 39% N", "nominal_atomic_percent": {"La": 3.8, "N": 24.18, "O": 37.82, "Zr": 34.2}, "how_its_cells_were_made": "The learned potential PET-MAD-S 1.6 cooled 6 melts of about 100 atoms (starting temperature 4000 to 4500 K) at 88 to 890 K/ps, with its pressure corrected to DFT's, to 45% of their starting temperature, and then to 300 K in a few ps. VASP, in r²SCAN+rVV10 without spin, then relaxed each glass's atoms and volume at 0 K. Springs kept the hot anions from pairing. So fast a quench leaves more disorder than a real glass has, and the composition may really crystallise or unmix.", "cell": "Number 1 of 6. One cell's values scatter about the glass's.", "atoms_in_the_cell": {"La": 4, "N": 24, "O": 38, "Zr": 34}, "structure": {"method": "A learned potential's quench, last relaxed in r²SCAN+rVV10 by our DFT code.", "cubic_cell_side_angstrom": 11.1, "positions_angstrom": {"La": [[7.53, 9.51, 2.42], [0.07, 9.42, 4.04], [4.47, 2.21, 8.16], [10.56, 9.73, 0.41]], "N": [[6.02, 10.63, 3.93], [0.96, 7.85, 2.25], [0.03, 5.95, 7.66], [3.3, 7.48, 5.23], [0.21, 3.87, 5.27], [5.87, 8.37, 6.14], [4.01, 5.63, 0.09], [6.17, 7.78, 3.26], [0.48, 7.06, 5.02], [0.38, 2.19, 2.32], [8.58, 6.16, 9.11], [8.93, 4.12, 7.0], [6.93, 6.06, 0.61], [3.57, 8.47, 8.05], [5.71, 6.47, 8.88], [9.69, 0.92, 7.77], [6.03, 5.02, 3.11], [8.75, 5.47, 3.8], [2.37, 8.61, 10.66], [5.81, 5.39, 5.94], [6.43, 0.37, 1.23], [4.29, 0.16, 6.25], [7.09, 10.81, 6.87], [5.21, 8.42, 0.3]], "O": [[8.31, 8.86, 0.21], [2.73, 5.91, 7.22], [3.54, 7.43, 2.59], [4.55, 3.0, 10.39], [3.55, 10.03, 3.21], [8.32, 6.81, 6.24], [2.63, 2.72, 6.08], [0.88, 4.92, 10.8], [2.72, 1.37, 3.77], [6.75, 0.96, 9.7], [1.1, 4.96, 2.44], [9.35, 0.41, 10.44], [2.68, 3.67, 8.77], [9.73, 5.27, 1.13], [1.15, 2.4, 10.83], [3.1, 4.63, 4.16], [3.0, 2.79, 1.54], [1.64, 0.61, 7.87], [0.7, 8.8, 8.15], [5.65, 2.69, 6.15], [9.58, 10.81, 2.45], [8.93, 2.71, 1.87], [1.6, 9.74, 5.71], [9.73, 3.0, 10.23], [5.55, 2.21, 3.65], [8.85, 9.09, 4.52], [0.02, 1.07, 4.88], [6.97, 3.42, 0.47], [0.18, 3.05, 7.98], [10.7, 7.57, 10.56], [3.66, 11.07, 0.87], [8.9, 9.03, 8.05], [1.02, 11.06, 10.38], [6.47, 9.47, 9.24], [6.43, 3.77, 8.63], [8.45, 1.78, 4.89], [4.14, 10.99, 9.16], [1.18, 10.45, 1.96]], "Zr": [[4.69, 8.8, 4.3], [2.03, 6.49, 3.69], [4.75, 0.62, 2.72], [5.15, 9.91, 7.52], [1.63, 3.15, 3.8], [3.99, 7.42, 10.04], [7.23, 7.54, 10.24], [10.21, 7.53, 8.62], [2.69, 9.04, 1.55], [4.55, 6.84, 6.87], [1.67, 7.69, 6.62], [9.81, 1.44, 3.32], [2.23, 9.91, 9.01], [8.19, 10.94, 8.65], [7.88, 8.94, 6.21], [5.39, 10.51, 10.77], [2.82, 3.91, 10.87], [9.94, 2.34, 6.31], [6.45, 1.02, 5.33], [10.77, 3.48, 0.84], [2.35, 0.56, 5.81], [5.82, 4.61, 10.36], [7.75, 1.6, 0.25], [7.89, 4.68, 1.98], [9.92, 4.53, 8.75], [7.2, 5.27, 7.57], [0.01, 1.36, 9.18], [0.3, 6.4, 0.96], [1.88, 1.14, 1.19], [7.03, 6.36, 4.51], [5.27, 6.55, 1.8], [10.06, 5.58, 5.45], [4.98, 3.92, 4.59], [1.66, 4.2, 7.09]]}}, "density": {"method": "The volume that VASP's r²SCAN+rVV10 gave after the learned potential's quench.", "known_error": "It was 4% from the measured density (root mean square) in 45 oxide glasses and dense films.", "g_per_cm3": 5.59}, "thermal_conductivity": {"method": "Calculated by the harmonic theory of Allen and Feldman, in r²SCAN+rVV10 without spin, by our plane-wave PAW DFT code. That relaxed the cell's atoms again at its volume, to 0.003 eV/Å, and found its force constants by perturbation theory, at 500 eV and Γ. They were interpolated to 4×4×4 wavevectors, with the long-ranged forces of the Born charges. A mode's diffusivity sums its couplings to the others by the heat flux, and we gave that sum's delta function a Gaussian's standard deviation of 1.1 meV, which is four spacings of the lower half of the modes. The modes have Bose–Einstein statistics, and the structure is frozen at every temperature. Anharmonicity, the long free paths of sound waves, any electrons' heat and a film's interfaces are left out.", "known_error": "It usually reads low, and it failed its check on films. For about 55 bulk oxide glasses at room temperature, it gave a median 0.8 of the measured value, and 0.65 to 1.1 for eight in ten. About a quarter of those were measured as diffusivities, which we multiplied by our own heat capacities. For 19 oxide and nitride films the median was 0.8 too, but that range was 0.5 to 1.6, and it predicted the changes between one laboratory's films no better than assuming none. In–Zn and In–Ga–Zn oxides read 0.45 to 0.75, and no oxide of Hf or Zr could be checked. Other temperatures are nearly unchecked, and the cold values can be much lower still, as Si₃N₄'s was at 100 K.", "at_300_k_w_per_m_k": 0.938, "along_x_y_and_z_at_300_k_w_per_m_k": [0.916, 0.927, 0.971], "by_temperature_w_per_m_k": {"100 K": 0.474, "150 K": 0.658, "200 K": 0.787, "250 K": 0.876, "300 K": 0.938, "400 K": 1.01, "500 K": 1.05, "600 K": 1.08}}, "dielectric_response": {"method": "Perturbation theory in r²SCAN+rVV10 by our DFT code, on a shifted 2×2×2 mesh, with the ions' part from the harmonic modes at Γ. One soft mode can dominate that part in a cell.", "known_error": "These weren't themselves checked against measurements. In 356 oxide cells both constants were a median 2% above those of a method in VASP, whose static constant erred by about 25% against measured oxides. That one was 1.6 to 1.8 times too high for five of nine films with much La or Zr, and only 0.4 to 0.6 of the four highest measured constants, those of Nb₂O₅, SrTa₂O₆, LaLuO₃ and a bismuth borate.", "electronic_dielectric_constant": 5.88, "static_dielectric_constant": 30.5, "mean_born_charges_e": {"La": 4.39, "N": -3.43, "O": -2.79, "Zr": 5.03}}, "notes_on_the_results": {"remarks": ["1 of the 6 melts showed Bragg peaks at first, and ended amorphous only when cooled again, faster."]}, "run_times": ["r²SCAN+rVV10 relaxation, perturbation theory with a field and Allen–Feldman sums in our DFT code (100 atoms): 563 s on 16 vCPUs (AMD EPYC)."]}